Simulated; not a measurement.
{"property": "XPS core-level shifts at a defect", "host": "β-Ga₂O₃", "formula": "Ga2O3", "space_group": "C2/m", "defect": "Al on a site of Ga next to Mg on a site of Ga", "symbol": "Al_Ga–Mg_Ga(-1)", "charge": -1, "series": ["Core-level shifts of Mg in β-Ga₂O₃", "Core-level shifts of Al in β-Ga₂O₃", "Core-level shifts of the host's atoms around a guest on a site of Ga next to Mg on a site of Ga in β-Ga₂O₃"], "method": "Every value is calculated by DFT, and not measured, in the plane-wave PAW program VASP 6.6.1. The cell has 170 sites, on a lattice from r²SCAN in our DFT code, with one mean-value k-point, a cutoff of 410 eV, a finer grid for the density than usual and the PAW files Al_GW, Ga_d_GW, Mg_GW and O. The start is the lowest state of this charge in an earlier search of many sites, shapes and spins, in r²SCAN and HSE06. Its relaxation is in the meta-GGA r²SCAN, as a closed shell. That state's bonds, charges and core levels are used to choose at most three atoms, within 5.5 Å of the defect. On that structure, r²SCAN, the screened hybrid HSE06 and the GGA PBEsol give each one's binding energy as the difference of two total energies (ΔSCF), without and with a whole core hole. Its electron leaves the cell, the valence electrons relax, and the atoms and the other core electrons are held. The hole has no spin, and there is no spin–orbit coupling. Such an energy holds a constant of the PAW file, so only its shift is given, from a reference in the same supercell. Our own code aligns each cell with the perfect one by its far atoms' core levels, and takes out the potential of a charged defect's images, as Kumagai and Oba's point charges (Phys. Rev. B 89, 195205) in the crystal's calculated static permittivity. Bader charges are from critic2, with the smooth valence density summed in the whole density's basins, so they can differ from all-electron ones. The warm-ups start from neutral atoms' density, which in a charged cell draws a harmless warning from VASP's mixer (BRMIX).", "definitions": "A positive shift is to a higher binding energy. It's that between two peaks of one sample, with one Fermi level, in the limit of few defects. A defect that moves the Fermi level also moves all the peaks together, which isn't counted. A charged defect's own potential is counted, with no screening by free carriers or by a nearby defect of the other sign. The initial-state part is from the Kohn–Sham core level in the ground state, and the screening part is the rest, which is negative where the electrons screen the hole better than at the reference. The final state is the one that an SCF with a closed shell reached, and there are no satellites, widths or intensities. Few atoms lie beside a dilute defect, so a shift doesn't show that its peak could be seen. A small v is a vacancy.", "lab_check": "This method missed its lab check, whose mark was a mean miss of 25%. On 36 shifts of a host's atom with one or two known bonds changed, r²SCAN's mean miss was 0.63 eV, or 56% of the measured shifts' mean size (59% in HSE06 and 52% in PBEsol). Of the 34 that were measured at 0.3 eV or more, it gave 33 the right sign and 1 almost no shift, but it gave the smaller shift of Si–H in silicon the wrong sign. All are lines of O, C, Si, Ge or As, so no metal's line was checked, and none was measured at a lone defect in a bulk crystal. They are of the same bond at a surface, at an interface or in a film, where its strain, screening and charge differ. Our shift was too large in 13 of the 14 where our defect was charged (mostly O–H), and too small in 15 of the 22 where it was neutral. On 6 shifts between two forms of a guest, mostly in heavily doped or implanted samples, r²SCAN's mean miss was 2.55 eV (89%), with every sign right. Most of that miss is from two shifts in SiO₂ between forms of opposite charge, which it made about 2.5 times too large.", "known_error": "In our tests in r²SCAN, a cell about twice as large moved 35 shifts at 16 charged defects by a mean 0.02 eV (1.5% of their mean size) and at most 0.08, and 12 shifts at 6 neutral ones by a mean 0.04 eV (6%) and at most 0.15, at a deep defect in silicon. A cutoff of 600 eV with harder PAW files for the light elements moved 20 shifts by a mean 0.01 eV (0.7%). Like atoms' core levels in the perfect cells differ by up to 0.04 eV, and mostly by under 0.01, so a shift of under 0.1 eV means little. Searching 61 defects again, with three times the random moves, found a lower state at 7 of their 183 stable charges (4%).", "notes": ["In our test on one pair of gas molecules, the frozen core of this PAW file for Mg made the Mg 2p shift 13% larger than all-electron ΔSCF's in PySCF.", "In our tests on a few gas molecules, the frozen core of this PAW file for Al put two Al 2p shifts a mean 0.15 eV (12%) off all-electron ΔSCF's in PySCF."], "lines": [{"line": "Mg 2p", "atom": "Mg1", "which": "the defect's own Mg", "neighbours_in_r²SCAN": "6 O at 1.98 to 2.15 Å", "Bader_charge_in_r²SCAN_e": 1.69, "against": "the line of Mg_Ga(-1) in the same crystal", "shift_eV": {"r²SCAN": 0.05, "HSE06": 0.05, "PBEsol": 0.05}, "agreement_between_methods": "The three methods agree that it's within 0.1 eV of zero. They span 0.00 eV.", "parts_in_r²SCAN_eV": {"initial_state": 0.04, "screening": 0.01}, "alignment_and_images_included_in_r²SCAN_eV": 0.0, "reference_sites_in_r²SCAN": [{"neighbours": "6 O at 1.99 to 2.14 Å", "Bader_charge_e": 1.69}]}, {"line": "Al 2p", "atom": "Al2", "which": "the defect's own Al", "neighbours_in_r²SCAN": "6 O at 1.83 to 2.04 Å", "Bader_charge_in_r²SCAN_e": 2.53, "against": "the line of Al_Ga(0) in the same crystal", "shift_eV": {"r²SCAN": -0.52, "HSE06": -0.53, "PBEsol": -0.5}, "agreement_between_methods": "The three methods agree on the sign. They span 0.03 eV, or 6% of their mean size.", "parts_in_r²SCAN_eV": {"initial_state": -0.53, "screening": 0.01}, "alignment_and_images_included_in_r²SCAN_eV": -0.32, "reference_sites_in_r²SCAN": [{"neighbours": "6 O at 1.88 to 2.00 Å", "Bader_charge_e": 2.53}]}, {"line": "O 1s", "atom": "O3", "which": "the O whose bonds the defect changes most, or one of several such, which is on or near a site of its own, 1.8 Å from the nearest part of the defect", "neighbours_in_r²SCAN": "1 Ga at 1.81 Å, 1 Al at 1.83 Å and 1 Mg at 2.03 Å", "Bader_charge_in_r²SCAN_e": -1.46, "against": "the line of O on the same kind of site in the perfect crystal", "shift_eV": {"r²SCAN": -0.93, "HSE06": -0.97, "PBEsol": -0.91}, "shift_from_the_mean_line_of_all_its_sites_eV": {"r²SCAN": -1.15, "HSE06": -1.2, "PBEsol": -1.13}, "agreement_between_methods": "The three methods agree on the sign. They span 0.06 eV, or 6% of their mean size.", "parts_in_r²SCAN_eV": {"initial_state": -1.27, "screening": 0.34}, "alignment_and_images_included_in_r²SCAN_eV": -0.33, "reference_sites_in_r²SCAN": [{"share": 0.33, "neighbours": "4 Ga at 1.87 to 2.08 Å", "Bader_charge_e": -1.31, "shift_from_the_mean_eV": 0.1}, {"share": 0.33, "neighbours": "3 Ga at 1.84 to 1.94 Å", "Bader_charge_e": -1.3, "shift_from_the_mean_eV": 0.12}, {"is_this_atom's": true, "share": 0.33, "neighbours": "3 Ga at 1.84 to 1.94 Å", "Bader_charge_e": -1.3, "shift_from_the_mean_eV": -0.22}]}], "structure_in_r²SCAN": {"shape": "One Mg lies on a 6-fold site of Ga, with 6 O at 1.98 to 2.15 Å. One Al lies on a 6-fold site of Ga, with 6 O at 1.83 to 2.04 Å. Those two atoms are 3.00 Å apart. The site of Ga that holds Mg is of kind 2 of 2, which has 6 O at 1.94 to 2.08 Å in the perfect crystal. The site of Ga that holds Al is of kind 2 of 2, which has 6 O at 1.94 to 2.08 Å in the perfect crystal.", "largest_force_eV_per_Å": 0.02, "triplet_above_the_closed_shell_at_this_structure_and_k_point_eV": 3.58, "nearest_and_most_shifted_atoms": {"columns": "atom, x, y and z (Å from the defect's middle), Bader charge (e), and initial-state shift (eV; Al 2p, Ga 2p, Mg 2p and O 1s) from its own site in the perfect crystal, or for one of the defect's own atoms from its reference", "rows": ["Mg1 0.004 1.500 -0.011 +1.69 +0.04", "Al2 -0.004 -1.500 0.011 +2.53 -0.53", "O3 0.366 -0.134 -1.156 -1.46 -1.27", "O4 -1.866 -1.519 -0.314 -1.39 -0.46", "O5 0.313 -2.989 -1.127 -1.39 -0.49", "O6 -0.166 -0.119 1.392 -1.42 -0.87", "O7 1.847 -1.548 0.660 -1.39 -0.48", "O8 -1.949 1.521 -0.352 -1.34 -1.00", "O9 0.409 3.094 -1.195 -1.35 -1.02", "O10 -0.179 -3.004 1.374 -1.38 -0.40", "O11 1.928 1.514 0.735 -1.35 -0.80", "O12 -0.158 3.098 1.417 -1.34 -0.76", "Ga13 0.001 4.530 -0.018 +1.99 -0.47", "Ga14 -0.009 -4.537 -0.006 +1.99 -0.24", "Ga15 1.699 0.008 2.063 +1.99 -0.42", "Ga16 1.716 -3.026 2.070 +2.00 -0.27", "Ga17 -0.108 -0.016 -2.894 +1.90 -0.49"]}, "references": {"Al_Ga(0)": "One Al lies on a 6-fold site of Ga, with 6 O at 1.88 to 2.00 Å. The site of Ga that holds Al is of kind 2 of 2, which has 6 O at 1.94 to 2.07 Å in the perfect crystal.", "Mg_Ga(-1)": "One Mg lies on a 6-fold site of Ga, with 6 O at 1.99 to 2.14 Å. The site of Ga that holds Mg is of kind 2 of 2, which has 6 O at 1.94 to 2.07 Å in the perfect crystal."}, "primitive_cell_Å": ["0.0000 3.0398 0.0000", "-1.3888 0.0000 5.6410", "6.1283 -1.5199 0.0022"], "supercell_matrix": [[-2, -2, -1], [-4, 1, 0], [1, -1, -2]], "nearest_image_Å": 12.6}, "run_times": ["r²SCAN relaxation in VASP, with core levels and a triplet's single point, 3 runs (170 atoms): 1,881 to 2,279 s each on 16 vCPUs (AMD EPYC, Intel Xeon).", "r²SCAN relaxation of the perfect cell in VASP, with core levels (170 atoms): 1,010 s on 16 vCPUs (AMD EPYC).", "r²SCAN single point in VASP, and its Bader charges in critic2, 4 runs (170 atoms): 614 to 876 s each on 16 vCPUs (AMD EPYC, Intel Xeon).", "r²SCAN single points without a core hole and with each, in VASP, from a semilocal warm-up, 4 runs (170 atoms): 685 to 2,288 s each on 16 vCPUs (AMD EPYC).", "HSE06 single point without a core hole, in VASP, from a semilocal warm-up, 4 runs (170 atoms): 2,395 to 3,511 s each on 16 vCPUs (AMD EPYC).", "HSE06 single point with a core hole, in VASP, from a semilocal warm-up, 8 runs (170 atoms): 2,524 to 3,707 s each on 16 vCPUs (AMD EPYC, Intel Xeon).", "PBEsol single points without a core hole and with each, in VASP, from a semilocal warm-up, 4 runs (170 atoms): 481 to 1,059 s each on 16 vCPUs (AMD EPYC).", "PBEsol single point without a core hole, in VASP, from a semilocal warm-up (170 atoms): 371 s on 16 vCPUs (AMD EPYC)."]}